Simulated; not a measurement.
{"material": "amorphous Ti₀.₇Si₀.₃O₁.₂₂N₀.₅₂ on 4H-SiC", "family": "amorphous insulators on GaN and silicon carbide", "design": {"channel": "4H-SiC", "host": "Ti", "guest": "Si", "share": 0.3, "nitrogen": 0.3}, "what": "one periodic stack of amorphous Ti₀.₇Si₀.₃O₁.₂₂N₀.₅₂ and 4H-SiC(0001), with two interfaces", "formula": "Ti28C120H24N24O56Si132", "method": "Quenched from the melt with the learned potential PET-MAD, and partly relaxed in r²SCAN with the channel's inner planes held. The barriers use this stack's line-up, HSE06 edges for the channel, and dielectric-dependent PBE0 edges for the vibrating glass. The channel is two mirrored halves, whose backs are capped with hydrogen and face each other across a gap.", "check_against_measurements": {"summary": "Barriers for holes were compared with 18 photoemission values from three groups, mostly of simple oxides on GaN. A change of insulator within one group's values was 0.63 eV off, against 1.03 eV for predicting no change, but among the metal oxides alone it was hardly better than predicting no change. Barriers for electrons failed the same check (1.6 eV off, no better than no change), and oxynitrides, the interface's own dipole and the other properties are unchecked.", "properties": {"barrier for holes": {"bar": "missed, with an error in a change of 0.63 eV, where 0.5 was allowed and predicting no change gives 1.03", "least_change_taken_as_resolved": "0.65 eV"}}, "failed": {"barrier for electrons": "an error in a change of 1.63 eV, against a bar of 0.50 and 1.60 for predicting no change"}}, "known_limit": "Against 12 measured cases on GaN and SiC, ten of this method's conduction edges were within about 0.8 eV, as often high as low. MgO's was about 3 eV too low, and that of an oxide of Al and Ti 1.5 eV too high. So a change in the barrier for electrons between insulators was no better than predicting none.", "caveats": ["By our own rule, a cell is partly crystallised if its cations' strongest Bragg peak is over half a perfect crystal's. Glassy ones have 0.15 to 0.4 of it, and some lie between.", "The hybrid's gaps of these glasses can miss those of real films by about 2 eV either way. Silica's is 9.9 eV against a measured 8.9 (Afanas'ev and Stesmans, 2000), and MgO's barriers on GaN are 2.3 eV for holes and 0.1 for electrons, against a measured 1.2 and 2.8 (Supardan and colleagues, 2019)."], "quench_ps": 13.8, "partly_crystallised": false, "strongest_bragg_peak_of_the_cations": 0.227, "barriers_ev": {"electrons": -0.238, "holes": 1.009}, "r2scan_gap_at_one_k_point_ev": 1.466, "largest_force_left_ev_angstrom": 0.047, "structure_from_learned_potential": {"lattice_angstrom": [[9.228, 5.328, 0.0], [-9.228, 5.328, 0.0], [0.0, 0.0, 45.036]], "sites_fractional": [["Si", 0.0089, 0.5038, 0.6104], ["Si", 0.1605, 0.8354, 0.6102], ["Si", 0.9982, 0.0018, 0.6088], ["Si", 0.1629, 0.328, 0.6067], ["Si", 0.3342, 0.6741, 0.6084], ["Si", 0.3322, 0.1678, 0.608], ["Si", 0.5024, 0.5031, 0.6072], ["Si", 0.6691, 0.8441, 0.6101], ["Si", 0.4989, 0.0101, 0.6119], ["Si", 0.6699, 0.3393, 0.6095], ["Si", 0.8323, 0.6692, 0.6085], ["Si", 0.8309, 0.1721, 0.6088], ["C", 0.1671, 0.6718, 0.595], ["C", 0.3306, 0.9996, 0.5958], ["C", 0.1653, 0.1643, 0.5933], ["C", 0.3334, 0.5025, 0.5954], ["C", 0.5014, 0.8415, 0.5964], ["C", 0.5018, 0.3365, 0.5942], ["C", 0.6662, 0.6727, 0.5952], ["C", 0.834, 0.0059, 0.595], ["C", 0.664, 0.1707, 0.595], ["C", 0.8388, 0.504, 0.5957], ["C", 0.997, 0.8347, 0.5945], ["C", 1.0, 0.3359, 0.5946], ["Si", 0.1662, 0.6677, 0.553], ["Si", 0.3329, 0.9994, 0.5533], ["Si", 0.166, 0.1655, 0.5521], ["Si", 0.3335, 0.5005, 0.5527], ["Si", 0.5005, 0.8356, 0.5535], ["Si", 0.5005, 0.3336, 0.5525], ["Si", 0.6667, 0.6681, 0.5528], ["Si", 0.8334, 0.001, 0.553], ["Si", 0.6655, 0.1671, 0.5531], ["Si", 0.8349, 0.5005, 0.5532], ["Si", 0.9997, 0.8334, 0.5528], ["Si", 0.9994, 0.3338, 0.5527], ["C", 0.1667, 0.5, 0.5387], ["C", 0.3333, 0.8333, 0.5387], ["C", 0.1667, 1.0, 0.5387], ["C", 0.3333, 0.3333, 0.5387], ["C", 0.5, 0.6667, 0.5387], ["C", 0.5, 0.1667, 0.5387], ["C", 0.6667, 0.5, 0.5387], ["C", 0.8333, 0.8333, 0.5387], ["C", 0.6667, 1.0, 0.5387], ["C", 0.8333, 0.3333, 0.5387], ["C", 0.0, 0.6667, 0.5387], ["C", 0.0, 0.1667, 0.5387], ["Si", 0.1667, 0.5, 0.4967], ["Si", 0.3333, 0.8333, 0.4967], ["Si", 0.1667, 1.0, 0.4967], ["Si", 0.3333, 0.3333, 0.4967], ["Si", 0.5, 0.6667, 0.4967], ["Si", 0.5, 0.1667, 0.4967], ["Si", 0.6667, 0.5, 0.4967], ["Si", 0.8333, 0.8333, 0.4967], ["Si", 0.6667, 1.0, 0.4967], ["Si", 0.8333, 0.3333, 0.4967], ["Si", 0.0, 0.6667, 0.4967], ["Si", 0.0, 0.1667, 0.4967], ["C", 0.1667, 0.6667, 0.4827], ["C", 0.3333, 0.0, 0.4827], ["C", 0.1667, 0.1667, 0.4827], ["C", 0.3333, 0.5, 0.4827], ["C", 0.5, 0.8333, 0.4827], ["C", 0.5, 0.3333, 0.4827], ["C", 0.6667, 0.6667, 0.4827], ["C", 0.8333, 0.0, 0.4827], ["C", 0.6667, 0.1667, 0.4827], ["C", 0.8333, 0.5, 0.4827], ["C", 0.0, 0.8333, 0.4827], ["C", 0.0, 0.3333, 0.4827], ["Si", 0.1667, 0.6667, 0.4408], ["Si", 0.3333, 0.0, 0.4408], ["Si", 0.1667, 0.1667, 0.4408], ["Si", 0.3333, 0.5, 0.4408], ["Si", 0.5, 0.8333, 0.4408], ["Si", 0.5, 0.3333, 0.4408], ["Si", 0.6667, 0.6667, 0.4408], ["Si", 0.8333, 0.0, 0.4408], ["Si", 0.6667, 0.1667, 0.4408], ["Si", 0.8333, 0.5, 0.4408], ["Si", 0.0, 0.8333, 0.4408], ["Si", 0.0, 0.3333, 0.4408], ["C", 1.0, 0.5, 0.4269], ["C", 0.1667, 0.8333, 0.4269], ["C", 0.0, 0.0, 0.4269], ["C", 0.1667, 0.3333, 0.4269], ["C", 0.3333, 0.6667, 0.4269], ["C", 0.3333, 0.1667, 0.4269], ["C", 0.5, 0.5, 0.4269], ["C", 0.6667, 0.8333, 0.4269], ["C", 0.5, 1.0, 0.4269], ["C", 0.6667, 0.3333, 0.4269], ["C", 0.8333, 0.6667, 0.4269], ["C", 0.8333, 0.1667, 0.4269], ["Si", 1.0, 0.5, 0.3849], ["Si", 0.1667, 0.8333, 0.3849], ["Si", 0.0, 0.0, 0.3849], ["Si", 0.1667, 0.3333, 0.3849], ["Si", 0.3333, 0.6667, 0.3849], ["Si", 0.3333, 0.1667, 0.3849], ["Si", 0.5, 0.5, 0.3849], ["Si", 0.6667, 0.8333, 0.3849], ["Si", 0.5, 1.0, 0.3849], ["Si", 0.6667, 0.3333, 0.3849], ["Si", 0.8333, 0.6667, 0.3849], ["Si", 0.8333, 0.1667, 0.3849], ["C", 0.1667, 0.6667, 0.3709], ["C", 0.3333, 0.0, 0.3709], ["C", 0.1667, 0.1667, 0.3709], ["C", 0.3333, 0.5, 0.3709], ["C", 0.5, 0.8333, 0.3709], ["C", 0.5, 0.3333, 0.3709], ["C", 0.6667, 0.6667, 0.3709], ["C", 0.8333, 0.0, 0.3709], ["C", 0.6667, 0.1667, 0.3709], ["C", 0.8333, 0.5, 0.3709], ["C", 0.0, 0.8333, 0.3709], ["C", 0.0, 0.3333, 0.3709], ["H", 0.1667, 0.6667, 0.3471], ["H", 0.3333, 0.0, 0.3471], ["H", 0.1667, 0.1667, 0.3471], ["H", 0.3333, 0.5, 0.3471], ["H", 0.5, 0.8333, 0.3471], ["H", 0.5, 0.3333, 0.3471], ["H", 0.6667, 0.6667, 0.3471], ["H", 0.8333, 0.0, 0.3471], ["H", 0.6667, 0.1667, 0.3471], ["H", 0.8333, 0.5, 0.3471], ["H", 0.0, 0.8333, 0.3471], ["H", 0.0, 0.3333, 0.3471], ["Si", 0.0001, 0.5011, 0.9989], ["Si", 0.1639, 0.834, 0.0015], ["Si", 0.9968, 0.0041, 0.9992], ["Si", 0.1682, 0.3364, 0.0001], ["Si", 0.3306, 0.6691, 0.0009], ["Si", 0.338, 0.1697, 0.0005], ["Si", 0.5025, 0.5053, 0.0015], ["Si", 0.6708, 0.8426, 0.9995], ["Si", 0.5, 0.0027, 0.0015], ["Si", 0.6702, 0.3364, 0.0001], ["Si", 0.8318, 0.6696, 0.0013], ["Si", 0.8346, 0.17, 0.9995], ["C", 0.1647, 0.6672, 0.0143], ["C", 0.3321, 0.0009, 0.0147], ["C", 0.1683, 0.1683, 0.0125], ["C", 0.3338, 0.5031, 0.0145], ["C", 0.5, 0.835, 0.0133], ["C", 0.5035, 0.3379, 0.014], ["C", 0.6671, 0.673, 0.0142], ["C", 0.8344, 0.0054, 0.0147], ["C", 0.6684, 0.1693, 0.0145], ["C", 0.8344, 0.5029, 0.0139], ["C", 0.9984, 0.8377, 0.0137], ["C", 0.0012, 0.3354, 0.0136], ["Si", 0.166, 0.6661, 0.0561], ["Si", 0.333, 0.0002, 0.0563], ["Si", 0.1667, 0.1667, 0.0555], ["Si", 0.3331, 0.5004, 0.0562], ["Si", 0.5002, 0.8336, 0.0558], ["Si", 0.501, 0.3341, 0.056], ["Si", 0.6667, 0.6681, 0.0561], ["Si", 0.8335, 0.0012, 0.0561], ["Si", 0.6675, 0.1673, 0.0561], ["Si", 0.8335, 0.5001, 0.0559], ["Si", 0.9995, 0.8344, 0.0559], ["Si", 0.0, 0.3336, 0.0556], ["C", 0.1667, 0.5, 0.0698], ["C", 0.3333, 0.8333, 0.0698], ["C", 0.1667, 1.0, 0.0698], ["C", 0.3333, 0.3333, 0.0698], ["C", 0.5, 0.6667, 0.0698], ["C", 0.5, 0.1667, 0.0698], ["C", 0.6667, 0.5, 0.0698], ["C", 0.8333, 0.8333, 0.0698], ["C", 0.6667, 1.0, 0.0698], ["C", 0.8333, 0.3333, 0.0698], ["C", 0.0, 0.6667, 0.0698], ["C", 0.0, 0.1667, 0.0698], ["Si", 0.1667, 0.5, 0.1118], ["Si", 0.3333, 0.8333, 0.1118], ["Si", 0.1667, 1.0, 0.1118], ["Si", 0.3333, 0.3333, 0.1118], ["Si", 0.5, 0.6667, 0.1118], ["Si", 0.5, 0.1667, 0.1118], ["Si", 0.6667, 0.5, 0.1118], ["Si", 0.8333, 0.8333, 0.1118], ["Si", 0.6667, 1.0, 0.1118], ["Si", 0.8333, 0.3333, 0.1118], ["Si", 0.0, 0.6667, 0.1118], ["Si", 0.0, 0.1667, 0.1118], ["C", 0.1667, 0.6667, 0.1258], ["C", 0.3333, 0.0, 0.1258], ["C", 0.1667, 0.1667, 0.1258], ["C", 0.3333, 0.5, 0.1258], ["C", 0.5, 0.8333, 0.1258], ["C", 0.5, 0.3333, 0.1258], ["C", 0.6667, 0.6667, 0.1258], ["C", 0.8333, 0.0, 0.1258], ["C", 0.6667, 0.1667, 0.1258], ["C", 0.8333, 0.5, 0.1258], ["C", 0.0, 0.8333, 0.1258], ["C", 0.0, 0.3333, 0.1258], ["Si", 0.1667, 0.6667, 0.1677], ["Si", 0.3333, 0.0, 0.1677], ["Si", 0.1667, 0.1667, 0.1677], ["Si", 0.3333, 0.5, 0.1677], ["Si", 0.5, 0.8333, 0.1677], ["Si", 0.5, 0.3333, 0.1677], ["Si", 0.6667, 0.6667, 0.1677], ["Si", 0.8333, 0.0, 0.1677], ["Si", 0.6667, 0.1667, 0.1677], ["Si", 0.8333, 0.5, 0.1677], ["Si", 0.0, 0.8333, 0.1677], ["Si", 0.0, 0.3333, 0.1677], ["C", 1.0, 0.5, 0.1816], ["C", 0.1667, 0.8333, 0.1816], ["C", 0.0, 0.0, 0.1816], ["C", 0.1667, 0.3333, 0.1816], ["C", 0.3333, 0.6667, 0.1816], ["C", 0.3333, 0.1667, 0.1816], ["C", 0.5, 0.5, 0.1816], ["C", 0.6667, 0.8333, 0.1816], ["C", 0.5, 1.0, 0.1816], ["C", 0.6667, 0.3333, 0.1816], ["C", 0.8333, 0.6667, 0.1816], ["C", 0.8333, 0.1667, 0.1816], ["Si", 1.0, 0.5, 0.2236], ["Si", 0.1667, 0.8333, 0.2236], ["Si", 0.0, 0.0, 0.2236], ["Si", 0.1667, 0.3333, 0.2236], ["Si", 0.3333, 0.6667, 0.2236], ["Si", 0.3333, 0.1667, 0.2236], ["Si", 0.5, 0.5, 0.2236], ["Si", 0.6667, 0.8333, 0.2236], ["Si", 0.5, 1.0, 0.2236], ["Si", 0.6667, 0.3333, 0.2236], ["Si", 0.8333, 0.6667, 0.2236], ["Si", 0.8333, 0.1667, 0.2236], ["C", 0.1667, 0.6667, 0.2376], ["C", 0.3333, 0.0, 0.2376], ["C", 0.1667, 0.1667, 0.2376], ["C", 0.3333, 0.5, 0.2376], ["C", 0.5, 0.8333, 0.2376], ["C", 0.5, 0.3333, 0.2376], ["C", 0.6667, 0.6667, 0.2376], ["C", 0.8333, 0.0, 0.2376], ["C", 0.6667, 0.1667, 0.2376], ["C", 0.8333, 0.5, 0.2376], ["C", 0.0, 0.8333, 0.2376], ["C", 0.0, 0.3333, 0.2376], ["H", 0.1667, 0.6667, 0.2614], ["H", 0.3333, 0.0, 0.2614], ["H", 0.1667, 0.1667, 0.2614], ["H", 0.3333, 0.5, 0.2614], ["H", 0.5, 0.8333, 0.2614], ["H", 0.5, 0.3333, 0.2614], ["H", 0.6667, 0.6667, 0.2614], ["H", 0.8333, 0.0, 0.2614], ["H", 0.6667, 0.1667, 0.2614], ["H", 0.8333, 0.5, 0.2614], ["H", 0.0, 0.8333, 0.2614], ["H", 0.0, 0.3333, 0.2614], ["Ti", 0.3739, 0.0858, 0.68], ["Ti", 0.9668, 0.6372, 0.8222], ["Si", 0.255, 0.5437, 0.8817], ["O", 0.3698, 0.1737, 0.9646], ["O", 0.9738, 0.0106, 0.9631], ["Si", 0.194, 0.5775, 0.6671], ["Ti", 0.1165, 0.6912, 0.9358], ["O", 0.6814, 0.6958, 0.9106], ["Si", 0.6724, 0.5063, 0.6614], ["N", 0.9793, 0.0986, 0.8601], ["O", 0.5041, 0.9939, 0.8032], ["O", 0.748, 0.5485, 0.755], ["O", 0.836, 0.3248, 0.7003], ["O", 0.5887, 0.4456, 0.9045], ["Ti", 0.3375, 0.9929, 0.8884], ["O", 0.3188, 0.6582, 0.964], ["O", 0.1586, 0.071, 0.7621], ["N", 0.7774, 0.6223, 0.8185], ["O", 0.5567, 0.6101, 0.7391], ["O", 0.8792, 0.2432, 0.8217], ["O", 0.4979, 0.0173, 0.9655], ["Ti", 0.6535, 0.4788, 0.788], ["O", 0.3529, 0.6929, 0.8625], ["O", 0.1202, 0.5435, 0.901], ["O", 0.9877, 0.9854, 0.6451], ["O", 0.5337, 0.8692, 0.7504], ["O", 0.5015, 0.0382, 0.6485], ["O", 0.1877, 0.3499, 0.9636], ["O", 0.5454, 0.1861, 0.6968], ["O", 0.1246, 0.8085, 0.756], ["O", 0.0315, 0.8672, 0.8067], ["Ti", 0.1597, 0.5296, 0.7788], ["Ti", 0.7012, 0.2143, 0.6713], ["N", 0.0407, 0.2121, 0.7139], ["Ti", 0.3419, 0.5102, 0.9478], ["N", 0.348, 0.2596, 0.699], ["Ti", 0.2781, 0.2603, 0.7829], ["Ti", 0.9698, 0.8284, 0.6669], ["O", 0.4335, 0.9934, 0.8545], ["Ti", 0.1826, 0.4347, 0.722], ["O", 0.1668, 0.7663, 0.8348], ["Ti", 0.3459, 0.5258, 0.8257], ["N", 0.6792, 0.3595, 0.648], ["O", 0.1605, 0.3049, 0.6422], ["Si", 0.8393, 0.3149, 0.7937], ["N", 0.9705, 0.5015, 0.7962], ["Si", 0.6877, 0.8917, 0.6817], ["N", 0.3756, 0.536, 0.9069], ["N", 0.4885, 0.138, 0.9135], ["N", 0.8247, 0.3531, 0.9088], ["Si", 0.8412, 0.3312, 0.9467], ["O", 0.4989, 0.5136, 0.9648], ["O", 0.3266, 0.6787, 0.6447], ["Si", 0.0479, 0.895, 0.7709], ["Si", 0.5396, 0.5674, 0.8927], ["Si", 0.834, 0.0122, 0.9467], ["N", 0.3386, 0.6746, 0.8033], ["Ti", 0.6438, 0.9911, 0.7793], ["O", 0.6419, 0.5119, 0.6967], ["Ti", 0.6312, 0.2988, 0.8937], ["O", 0.8335, 0.9882, 0.9114], ["O", 0.6623, 0.8391, 0.796], ["N", 0.7864, 0.1801, 0.7661], ["O", 0.135, 0.8325, 0.6468], ["N", 0.8374, 0.1717, 0.9598], ["Si", 0.5043, 0.1599, 0.9502], ["Ti", 0.3884, 0.7752, 0.7164], ["Ti", 0.6683, 0.7084, 0.8269], ["O", 0.2237, 0.053, 0.8724], ["O", 0.6768, 0.8664, 0.6461], ["Ti", 0.0773, 0.999, 0.8448], ["O", 0.7308, 0.0491, 0.697], ["Ti", 0.1667, 0.15, 0.7212], ["O", 0.3876, 0.2029, 0.8129], ["O", 0.934, 0.8508, 0.8689], ["N", 0.6724, 0.3164, 0.9609], ["Ti", 0.7622, 0.5976, 0.9287], ["O", 0.6832, 0.3135, 0.801], ["N", 0.1859, 0.6508, 0.7004], ["O", 0.2568, 0.4747, 0.6824], ["O", 0.1316, 0.1476, 0.8145], ["O", 0.2536, 0.8307, 0.9106], ["N", 0.2011, 0.3912, 0.798], ["O", 0.3516, 0.9238, 0.71], ["O", 0.1543, 0.9805, 0.6984], ["Ti", 0.3229, 0.3322, 0.6621], ["N", 0.3347, 0.1779, 0.6457], ["Ti", 0.4808, 0.4062, 0.7288], ["O", 0.7966, 0.8381, 0.6948], ["Ti", 0.3474, 0.8112, 0.8319], ["O", 0.8149, 0.6677, 0.9652], ["N", 0.9426, 0.7085, 0.7034], ["Ti", 0.1366, 0.7974, 0.7149], ["O", 0.4822, 0.3235, 0.7643], ["O", 0.9277, 0.5275, 0.8577], ["N", 0.5136, 0.5523, 0.8004], ["O", 0.0457, 0.5081, 0.6467], ["O", 0.5137, 0.4928, 0.6455], ["Si", 0.9528, 0.5125, 0.8918], ["Ti", 0.7921, 0.6997, 0.7243], ["O", 0.6044, 0.276, 0.8562], ["Ti", 0.866, 0.209, 0.7241], ["N", 0.8151, 0.663, 0.6471], ["Ti", 0.4897, 0.6791, 0.7693], ["N", 0.1944, 0.4125, 0.8566], ["O", 0.692, 0.8744, 0.9635], ["O", 0.7014, 0.8534, 0.8574], ["N", 0.3079, 0.6123, 0.7474], ["N", 0.2833, 0.3474, 0.7439], ["O", 0.5264, 0.5689, 0.8571], ["N", 0.9458, 0.6439, 0.9139], ["N", 0.986, 0.4897, 0.9609], ["O", 0.5233, 0.7798, 0.6928], ["Si", 0.8493, 0.9426, 0.8765], ["O", 0.1487, 0.8169, 0.9657], ["Ti", 0.5168, 0.1607, 0.8231], ["Ti", 0.0533, 0.2542, 0.8334], ["O", 0.8968, 0.8441, 0.7534], ["O", 0.0345, 0.4084, 0.7468], ["O", 0.8169, 0.1826, 0.6444]]}, "structure_after_r2scan": {"lattice_angstrom": [[9.228, 5.328, 0.0], [-9.228, 5.328, 0.0], [0.0, 0.0, 45.036]], "sites_fractional": [["Si", 0.0101, 0.5005, 0.6102], ["Si", 0.1614, 0.8316, 0.6093], ["Si", 0.9985, 0.9979, 0.6087], ["Si", 0.1656, 0.3264, 0.6065], ["Si", 0.3346, 0.6692, 0.6083], ["Si", 0.3332, 0.1644, 0.6077], ["Si", 0.5029, 0.4995, 0.607], ["Si", 0.6694, 0.8397, 0.6099], ["Si", 0.4994, 0.0059, 0.6113], ["Si", 0.6713, 0.3356, 0.6088], ["Si", 0.833, 0.6655, 0.608], ["Si", 0.8318, 0.1682, 0.6083], ["C", 0.1683, 0.6685, 0.5948], ["C", 0.3315, 0.9968, 0.5954], ["C", 0.1658, 0.1616, 0.5934], ["C", 0.3348, 0.5002, 0.595], ["C", 0.5017, 0.8377, 0.5965], ["C", 0.5024, 0.3334, 0.594], ["C", 0.6665, 0.6696, 0.5951], ["C", 0.8342, 0.0022, 0.5949], ["C", 0.6649, 0.1671, 0.5946], ["C", 0.8401, 0.5009, 0.5954], ["C", 0.9977, 0.8319, 0.594], ["C", 0.0011, 0.3327, 0.5946], ["Si", 0.1664, 0.6671, 0.5529], ["Si", 0.333, 0.9989, 0.5531], ["Si", 0.166, 0.1649, 0.5522], ["Si", 0.3339, 0.5001, 0.5526], ["Si", 0.5005, 0.8349, 0.5535], ["Si", 0.5005, 0.333, 0.5524], ["Si", 0.6665, 0.6676, 0.5528], ["Si", 0.8335, 0.0004, 0.5529], ["Si", 0.6656, 0.1665, 0.5529], ["Si", 0.8353, 0.5001, 0.5531], ["Si", 0.9996, 0.8329, 0.5525], ["Si", 0.9997, 0.3332, 0.5527], ["C", 0.1667, 0.5, 0.5387], ["C", 0.3333, 0.8333, 0.5387], ["C", 0.1667, 1.0, 0.5387], ["C", 0.3333, 0.3333, 0.5387], ["C", 0.5, 0.6667, 0.5387], ["C", 0.5, 0.1667, 0.5387], ["C", 0.6667, 0.5, 0.5387], ["C", 0.8333, 0.8333, 0.5387], ["C", 0.6667, 1.0, 0.5387], ["C", 0.8333, 0.3333, 0.5387], ["C", 0.0, 0.6667, 0.5387], ["C", 0.0, 0.1667, 0.5387], ["Si", 0.1667, 0.5, 0.4967], ["Si", 0.3333, 0.8333, 0.4967], ["Si", 0.1667, 1.0, 0.4967], ["Si", 0.3333, 0.3333, 0.4967], ["Si", 0.5, 0.6667, 0.4967], ["Si", 0.5, 0.1667, 0.4967], ["Si", 0.6667, 0.5, 0.4967], ["Si", 0.8333, 0.8333, 0.4967], ["Si", 0.6667, 1.0, 0.4967], ["Si", 0.8333, 0.3333, 0.4967], ["Si", 0.0, 0.6667, 0.4967], ["Si", 0.0, 0.1667, 0.4967], ["C", 0.1667, 0.6667, 0.4827], ["C", 0.3333, 0.0, 0.4827], ["C", 0.1667, 0.1667, 0.4827], ["C", 0.3333, 0.5, 0.4827], ["C", 0.5, 0.8333, 0.4827], ["C", 0.5, 0.3333, 0.4827], ["C", 0.6667, 0.6667, 0.4827], ["C", 0.8333, 0.0, 0.4827], ["C", 0.6667, 0.1667, 0.4827], ["C", 0.8333, 0.5, 0.4827], ["C", 0.0, 0.8333, 0.4827], ["C", 0.0, 0.3333, 0.4827], ["Si", 0.1667, 0.6667, 0.4408], ["Si", 0.3333, 0.0, 0.4408], ["Si", 0.1667, 0.1667, 0.4408], ["Si", 0.3333, 0.5, 0.4408], ["Si", 0.5, 0.8333, 0.4408], ["Si", 0.5, 0.3333, 0.4408], ["Si", 0.6667, 0.6667, 0.4408], ["Si", 0.8333, 0.0, 0.4408], ["Si", 0.6667, 0.1667, 0.4408], ["Si", 0.8333, 0.5, 0.4408], ["Si", 0.0, 0.8333, 0.4408], ["Si", 0.0, 0.3333, 0.4408], ["C", 1.0, 0.5, 0.4269], ["C", 0.1667, 0.8333, 0.4269], ["C", 0.0, 0.0, 0.4269], ["C", 0.1667, 0.3333, 0.4269], ["C", 0.3333, 0.6667, 0.4269], ["C", 0.3333, 0.1667, 0.4269], ["C", 0.5, 0.5, 0.4269], ["C", 0.6667, 0.8333, 0.4269], ["C", 0.5, 1.0, 0.4269], ["C", 0.6667, 0.3333, 0.4269], ["C", 0.8333, 0.6667, 0.4269], ["C", 0.8333, 0.1667, 0.4269], ["Si", 1.0, 0.5, 0.3849], ["Si", 0.1667, 0.8333, 0.3849], ["Si", 0.0, 0.0, 0.3849], ["Si", 0.1667, 0.3333, 0.3849], ["Si", 0.3333, 0.6667, 0.3849], ["Si", 0.3333, 0.1667, 0.3849], ["Si", 0.5, 0.5, 0.3849], ["Si", 0.6667, 0.8333, 0.3849], ["Si", 0.5, 1.0, 0.3849], ["Si", 0.6667, 0.3333, 0.3849], ["Si", 0.8333, 0.6667, 0.3849], ["Si", 0.8333, 0.1667, 0.3849], ["C", 0.1667, 0.6667, 0.3709], ["C", 0.3333, 0.0, 0.3709], ["C", 0.1667, 0.1667, 0.3709], ["C", 0.3333, 0.5, 0.3709], ["C", 0.5, 0.8333, 0.3709], ["C", 0.5, 0.3333, 0.3709], ["C", 0.6667, 0.6667, 0.3709], ["C", 0.8333, 0.0, 0.3709], ["C", 0.6667, 0.1667, 0.3709], ["C", 0.8333, 0.5, 0.3709], ["C", 0.0, 0.8333, 0.3709], ["C", 0.0, 0.3333, 0.3709], ["H", 0.1667, 0.6667, 0.3471], ["H", 0.3333, 0.0, 0.3471], ["H", 0.1667, 0.1667, 0.3471], ["H", 0.3333, 0.5, 0.3471], ["H", 0.5, 0.8333, 0.3471], ["H", 0.5, 0.3333, 0.3471], ["H", 0.6667, 0.6667, 0.3471], ["H", 0.8333, 0.0, 0.3471], ["H", 0.6667, 0.1667, 0.3471], ["H", 0.8333, 0.5, 0.3471], ["H", 0.0, 0.8333, 0.3471], ["H", 0.0, 0.3333, 0.3471], ["Si", 0.9976, 0.4965, 0.9987], ["Si", 0.1629, 0.8309, 0.0008], ["Si", 0.9951, 0.9998, 0.9987], ["Si", 0.1661, 0.3318, 0.9996], ["Si", 0.3286, 0.6661, 0.0003], ["Si", 0.3362, 0.1662, 0.0], ["Si", 0.5015, 0.5018, 0.0013], ["Si", 0.669, 0.838, 0.9992], ["Si", 0.4983, 0.9991, 0.0011], ["Si", 0.6678, 0.3318, 0.9996], ["Si", 0.8308, 0.6656, 0.0006], ["Si", 0.8326, 0.1647, 0.9992], ["C", 0.1632, 0.6643, 0.014], ["C", 0.3306, 0.9978, 0.0144], ["C", 0.1666, 0.1645, 0.0122], ["C", 0.3324, 0.5002, 0.014], ["C", 0.4986, 0.8318, 0.0129], ["C", 0.5017, 0.3344, 0.0138], ["C", 0.6665, 0.6696, 0.0138], ["C", 0.8329, 0.0011, 0.0145], ["C", 0.6669, 0.1656, 0.0143], ["C", 0.8324, 0.4992, 0.0136], ["C", 0.9975, 0.8343, 0.0132], ["C", 0.9996, 0.3315, 0.0134], ["Si", 0.1657, 0.6656, 0.0559], ["Si", 0.3325, 0.9995, 0.0561], ["Si", 0.1663, 0.1659, 0.0553], ["Si", 0.3328, 0.5, 0.056], ["Si", 0.4999, 0.8329, 0.0556], ["Si", 0.5008, 0.3336, 0.0559], ["Si", 0.6667, 0.6676, 0.0559], ["Si", 0.8333, 0.0005, 0.0559], ["Si", 0.6672, 0.1666, 0.0559], ["Si", 0.833, 0.4994, 0.0557], ["Si", 0.9994, 0.8338, 0.0556], ["Si", 0.9998, 0.3328, 0.0555], ["C", 0.1667, 0.5, 0.0698], ["C", 0.3333, 0.8333, 0.0698], ["C", 0.1667, 1.0, 0.0698], ["C", 0.3333, 0.3333, 0.0698], ["C", 0.5, 0.6667, 0.0698], ["C", 0.5, 0.1667, 0.0698], ["C", 0.6667, 0.5, 0.0698], ["C", 0.8333, 0.8333, 0.0698], ["C", 0.6667, 1.0, 0.0698], ["C", 0.8333, 0.3333, 0.0698], ["C", 0.0, 0.6667, 0.0698], ["C", 0.0, 0.1667, 0.0698], ["Si", 0.1667, 0.5, 0.1118], ["Si", 0.3333, 0.8333, 0.1118], ["Si", 0.1667, 1.0, 0.1118], ["Si", 0.3333, 0.3333, 0.1118], ["Si", 0.5, 0.6667, 0.1118], ["Si", 0.5, 0.1667, 0.1118], ["Si", 0.6667, 0.5, 0.1118], ["Si", 0.8333, 0.8333, 0.1118], ["Si", 0.6667, 1.0, 0.1118], ["Si", 0.8333, 0.3333, 0.1118], ["Si", 0.0, 0.6667, 0.1118], ["Si", 0.0, 0.1667, 0.1118], ["C", 0.1667, 0.6667, 0.1258], ["C", 0.3333, 0.0, 0.1258], ["C", 0.1667, 0.1667, 0.1258], ["C", 0.3333, 0.5, 0.1258], ["C", 0.5, 0.8333, 0.1258], ["C", 0.5, 0.3333, 0.1258], ["C", 0.6667, 0.6667, 0.1258], ["C", 0.8333, 0.0, 0.1258], ["C", 0.6667, 0.1667, 0.1258], ["C", 0.8333, 0.5, 0.1258], ["C", 0.0, 0.8333, 0.1258], ["C", 0.0, 0.3333, 0.1258], ["Si", 0.1667, 0.6667, 0.1677], ["Si", 0.3333, 0.0, 0.1677], ["Si", 0.1667, 0.1667, 0.1677], ["Si", 0.3333, 0.5, 0.1677], ["Si", 0.5, 0.8333, 0.1677], ["Si", 0.5, 0.3333, 0.1677], ["Si", 0.6667, 0.6667, 0.1677], ["Si", 0.8333, 0.0, 0.1677], ["Si", 0.6667, 0.1667, 0.1677], ["Si", 0.8333, 0.5, 0.1677], ["Si", 0.0, 0.8333, 0.1677], ["Si", 0.0, 0.3333, 0.1677], ["C", 1.0, 0.5, 0.1816], ["C", 0.1667, 0.8333, 0.1816], ["C", 0.0, 0.0, 0.1816], ["C", 0.1667, 0.3333, 0.1816], ["C", 0.3333, 0.6667, 0.1816], ["C", 0.3333, 0.1667, 0.1816], ["C", 0.5, 0.5, 0.1816], ["C", 0.6667, 0.8333, 0.1816], ["C", 0.5, 1.0, 0.1816], ["C", 0.6667, 0.3333, 0.1816], ["C", 0.8333, 0.6667, 0.1816], ["C", 0.8333, 0.1667, 0.1816], ["Si", 1.0, 0.5, 0.2236], ["Si", 0.1667, 0.8333, 0.2236], ["Si", 0.0, 0.0, 0.2236], ["Si", 0.1667, 0.3333, 0.2236], ["Si", 0.3333, 0.6667, 0.2236], ["Si", 0.3333, 0.1667, 0.2236], ["Si", 0.5, 0.5, 0.2236], ["Si", 0.6667, 0.8333, 0.2236], ["Si", 0.5, 1.0, 0.2236], ["Si", 0.6667, 0.3333, 0.2236], ["Si", 0.8333, 0.6667, 0.2236], ["Si", 0.8333, 0.1667, 0.2236], ["C", 0.1667, 0.6667, 0.2376], ["C", 0.3333, 0.0, 0.2376], ["C", 0.1667, 0.1667, 0.2376], ["C", 0.3333, 0.5, 0.2376], ["C", 0.5, 0.8333, 0.2376], ["C", 0.5, 0.3333, 0.2376], ["C", 0.6667, 0.6667, 0.2376], ["C", 0.8333, 0.0, 0.2376], ["C", 0.6667, 0.1667, 0.2376], ["C", 0.8333, 0.5, 0.2376], ["C", 0.0, 0.8333, 0.2376], ["C", 0.0, 0.3333, 0.2376], ["H", 0.1667, 0.6667, 0.2614], ["H", 0.3333, 0.0, 0.2614], ["H", 0.1667, 0.1667, 0.2614], ["H", 0.3333, 0.5, 0.2614], ["H", 0.5, 0.8333, 0.2614], ["H", 0.5, 0.3333, 0.2614], ["H", 0.6667, 0.6667, 0.2614], ["H", 0.8333, 0.0, 0.2614], ["H", 0.6667, 0.1667, 0.2614], ["H", 0.8333, 0.5, 0.2614], ["H", 0.0, 0.8333, 0.2614], ["H", 0.0, 0.3333, 0.2614], ["Ti", 0.379, 0.0787, 0.6798], ["Ti", 0.9704, 0.6133, 0.8216], ["Si", 0.256, 0.5209, 0.8821], ["O", 0.3673, 0.1703, 0.964], ["O", 0.9705, 0.0029, 0.9625], ["Si", 0.1945, 0.5697, 0.6674], ["Ti", 0.1231, 0.6801, 0.9371], ["O", 0.6919, 0.687, 0.9095], ["Si", 0.6758, 0.5001, 0.6607], ["N", 0.9733, 0.0732, 0.8599], ["O", 0.5164, 0.9736, 0.8046], ["O", 0.732, 0.5146, 0.7521], ["O", 0.842, 0.3123, 0.7004], ["O", 0.5963, 0.4366, 0.905], ["Ti", 0.3337, 0.9697, 0.889], ["O", 0.3122, 0.6518, 0.9631], ["O", 0.1539, 0.0486, 0.7624], ["N", 0.7845, 0.5992, 0.8167], ["O", 0.5468, 0.5841, 0.7388], ["O", 0.8864, 0.2236, 0.821], ["O", 0.4946, 0.0118, 0.9649], ["Ti", 0.6579, 0.4576, 0.788], ["O", 0.3487, 0.6677, 0.8619], ["O", 0.1217, 0.5201, 0.9015], ["O", 0.9889, 0.9788, 0.6448], ["O", 0.5416, 0.851, 0.7514], ["O", 0.5017, 0.0326, 0.648], ["O", 0.1845, 0.3429, 0.963], ["O", 0.551, 0.1799, 0.6967], ["O", 0.1256, 0.7892, 0.7564], ["O", 0.0282, 0.8462, 0.8067], ["Ti", 0.168, 0.5121, 0.7791], ["Ti", 0.7058, 0.2109, 0.6709], ["N", 0.0464, 0.1941, 0.712], ["Ti", 0.3403, 0.5032, 0.948], ["N", 0.3529, 0.2484, 0.6994], ["Ti", 0.2784, 0.2343, 0.7835], ["Ti", 0.9735, 0.8209, 0.6662], ["O", 0.4328, 0.9732, 0.8554], ["Ti", 0.1886, 0.4096, 0.7231], ["O", 0.1739, 0.7478, 0.8314], ["Ti", 0.3569, 0.5098, 0.826], ["N", 0.6818, 0.3531, 0.6473], ["O", 0.1728, 0.3094, 0.6421], ["Si", 0.8427, 0.293, 0.7932], ["N", 0.972, 0.4798, 0.7948], ["Si", 0.6892, 0.8779, 0.6818], ["N", 0.381, 0.5224, 0.9071], ["N", 0.4812, 0.128, 0.9128], ["N", 0.8239, 0.3436, 0.9088], ["Si", 0.8378, 0.3225, 0.9467], ["O", 0.4978, 0.5099, 0.9645], ["O", 0.3268, 0.667, 0.6445], ["Si", 0.0452, 0.8719, 0.771], ["Si", 0.5467, 0.5568, 0.8934], ["Si", 0.83, 0.0032, 0.9463], ["N", 0.3494, 0.6559, 0.8031], ["Ti", 0.6545, 0.9706, 0.7803], ["O", 0.646, 0.5013, 0.696], ["Ti", 0.6303, 0.2852, 0.8934], ["O", 0.8259, 0.9757, 0.9107], ["O", 0.6776, 0.8208, 0.7961], ["N", 0.7933, 0.1592, 0.7654], ["O", 0.1351, 0.8259, 0.6456], ["N", 0.8343, 0.1633, 0.9594], ["Si", 0.5004, 0.1539, 0.9498], ["Ti", 0.391, 0.7643, 0.7173], ["Ti", 0.6845, 0.6976, 0.8286], ["O", 0.1987, 0.0, 0.8729], ["O", 0.6777, 0.8586, 0.6461], ["Ti", 0.0629, 0.9686, 0.844], ["O", 0.7374, 0.0364, 0.6969], ["Ti", 0.1702, 0.1315, 0.7215], ["O", 0.3855, 0.1678, 0.8126], ["O", 0.8894, 0.8124, 0.8622], ["N", 0.6694, 0.3095, 0.9603], ["Ti", 0.775, 0.5888, 0.9278], ["O", 0.6845, 0.2877, 0.8002], ["N", 0.1915, 0.6532, 0.6993], ["O", 0.2544, 0.4673, 0.684], ["O", 0.1323, 0.1245, 0.8159], ["O", 0.2641, 0.8073, 0.9107], ["N", 0.2119, 0.3741, 0.7983], ["O", 0.3581, 0.917, 0.7121], ["O", 0.1581, 0.9688, 0.6975], ["Ti", 0.3274, 0.3243, 0.6631], ["N", 0.3383, 0.1729, 0.6457], ["Ti", 0.4932, 0.3901, 0.7301], ["O", 0.796, 0.8209, 0.6944], ["Ti", 0.354, 0.7919, 0.832], ["O", 0.8195, 0.6612, 0.9643], ["N", 0.9476, 0.6971, 0.702], ["Ti", 0.1424, 0.7891, 0.715], ["O", 0.4793, 0.3029, 0.7664], ["O", 0.938, 0.5088, 0.8573], ["N", 0.526, 0.5402, 0.8014], ["O", 0.0473, 0.5026, 0.6466], ["O", 0.5154, 0.486, 0.6453], ["Si", 0.9587, 0.4983, 0.8919], ["Ti", 0.7964, 0.6802, 0.7228], ["O", 0.6076, 0.2662, 0.8556], ["Ti", 0.8718, 0.1942, 0.7234], ["N", 0.8169, 0.6565, 0.6463], ["Ti", 0.4953, 0.6618, 0.77], ["N", 0.2018, 0.3901, 0.8569], ["O", 0.6885, 0.866, 0.9631], ["O", 0.6799, 0.8458, 0.8568], ["N", 0.3105, 0.5963, 0.7475], ["N", 0.2843, 0.3224, 0.7447], ["O", 0.5374, 0.5559, 0.8577], ["N", 0.9579, 0.6367, 0.9124], ["N", 0.9833, 0.4816, 0.9606], ["O", 0.5239, 0.7684, 0.693], ["Si", 0.8298, 0.9238, 0.8754], ["O", 0.1505, 0.8136, 0.9646], ["Ti", 0.5203, 0.1372, 0.8241], ["Ti", 0.0584, 0.2347, 0.8342], ["O", 0.8941, 0.8186, 0.7534], ["O", 0.0406, 0.3878, 0.7466], ["O", 0.817, 0.1767, 0.6439]]}, "definitions": "The barrier for holes is the channel's valence edge less the insulator's, and that for electrons is the insulator's conduction edge less the channel's. By our own rule, the glass's valence edge passes over one filled level for every 20 anions, which in oxides usually puts it 0.2 to 0.7 eV under the highest, and with nitrogen can put it further. Its conduction edge passes over up to as many empty levels that are spread over fewer than ten atoms.", "run_times": ["r²SCAN and HSE06 on the channel's crystal (8 atoms): 8 s on 16 vCPUs (Intel Xeon).", "melt, quench and vibrations of the glass with PET-MAD, 6 runs (110 atoms): 1,357 to 1,511 s each on 4 vCPUs (Intel Xeon).", "r²SCAN relaxation of the glass in the DFT code, 6 runs (110 atoms): 198 to 431 s each on 16 vCPUs (AMD EPYC, Intel Xeon).", "levels of the glass in the DFT code, once with HSE06 and twice with dielectric-dependent PBE0, 6 runs (110 atoms): 346 to 658 s each on 16 vCPUs (AMD EPYC, Intel Xeon).", "melt and quench of the insulator on the channel with PET-MAD, 10 runs (288 atoms): 726 to 2,466 s each on 16 vCPUs (AMD EPYC, Intel Xeon).", "r²SCAN relaxation of the stack in the DFT code, 10 runs (384 atoms): 196 to 513 s each on 16 vCPUs (AMD EPYC, Intel Xeon)."]}